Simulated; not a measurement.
{"fragment": "CH3CH2CH", "formula": "C3H6", "face": "tetragonal MoSi₂(112)", "about": "Part of a network of reactions for the thermal atomic layer deposition of MoSi2 on itself. The slab was cut from the crystal at rev-vdW-DF2's lattice (a = 3.215, c = 7.867 Å), and is 8.3 Å thick, with its lowest 57% of atoms held and Si outermost. In rev-vdW-DF2 it had the lowest surface energy of 19 endings of 9 low-index faces that aren't polar, each in its smallest cell, at chemical potentials midway between those of the film's equilibria with its two neighbouring solids. In rev-vdW-DF2's tests of this slab with Cl, CO and an adatom, a finer k-mesh than the energies' moved an energy of adsorption by up to 0.02 eV (1.8%), a wider cell (where the site was the same) by 0.03 eV (2.3%), and more held layers by 0.09 eV (7.4%), where the percentages are of those energies' mean size. Its outer atoms shift off their symmetric places, in patterns that lie within 0.02 eV a cell of one another. The film is taken to be this form of the crystal, though it may grow in another, or be amorphous.", "method": "Plane-wave PAW DFT. rev-vdW-DF2 made the structures and vibrations, from starts that learned potentials proposed, and r²SCAN+rVV10, optB88-vdW and RPBE are single points on those structures. optB88-vdW is close kin to rev-vdW-DF2, so their agreement shows little, and RPBE has no dispersion, so it binds large fragments too weakly. A star marks what is adsorbed. Each fragment is alone in its cell on a clean face, where a film that grows is crowded and rough. Energies are electronic, with no zero-point energy unless they say so. The slab is Mo24Si60, with its lowest 48 atoms held, in a cell of 1.24 nm² by 25 Å, with a dipole correction. Its k-mesh is 2×2 shifted for structures and 3×3 for energies, which are extrapolated from a Gaussian smearing of 0.2 eV. Each energy had a search for lower electronic states. rev-vdW-DF2's also tested for a magnet, and the other methods have spin only where it found one. Free molecules and solids were relaxed in rev-vdW-DF2 too, in cells and meshes of their own, and each method has one cutoff for them and the slab. Atoms count as bonded within 1.22 times the sum of their covalent radii plus 0.1 Å, and hollows of different stacking aren't told apart. Wavenumbers are with the slab held still, so by the reduced mass the stretch of a bond to one of its atoms is too low, by up to about half where that atom is much the lighter.", "search": "The learned potential PET-MAD relaxed 112 starts, which were made by docking it at random sites. It then tried 64 changes to the lowest. Another learned potential relaxed 144 more starts. DFT relaxed 5 of the proposed structures.", "known_errors": ["Against 9 binding energies of H, O and small molecules on Ru, Rh and Ir, derived from measurements, the mean absolute error was 0.33 eV (29% of the mean size) in rev-vdW-DF2, 0.49 (43%) in r²SCAN+rVV10, 0.33 (29%) in optB88-vdW and 0.29 (25%) in RPBE. In rev-vdW-DF2, all of them were too strong. RPBE's error is mostly that of NH₃ and two alkanes, which it binds too weakly or not at all. In rev-vdW-DF2, 7 differences between them of over 0.2 eV (0.61 on average) were 25% off, and 100% had the right sign. So rev-vdW-DF2 missed our pass mark (0.2 eV and 25%, with differences under 50% off and 85% right in sign). Trends between faces are barely tested. No measured case had a halogen, a precursor or a large ligand, or was on Mo or a compound.", "A random 75 early fragments were searched again, about three times as hard and from another seed. In rev-vdW-DF2 that found a state over 0.1 eV lower (3% of a mean formation energy) in 6 of them, by at most 0.8 eV. The larger ones among them had had about 50 to 65 starts on PET-MAD, where later ones have 112."], "formation_energy_eV": {"reaction": "3 CH4(g) → CH3CH2CH* + 3 H2(g)", "rev-vdW-DF2": 1.7, "r²SCAN+rVV10": 1.89, "optB88-vdW": 1.68, "RPBE": 2.63, "range": "0.95 eV, 48% of their mean size (0.21 eV without RPBE)", "signs": "agree"}, "in_rev-vdW-DF2": {"bonded": "C to 2 Si", "bonds_to_the_slab_Å": {"C1–Si(s)": [1.92, 1.97]}, "own_bonds_Å": {"C1–H2": 1.11, "C1–C3": 1.52, "C3–H4": 1.11, "C3–H5": 1.1, "C3–C6": 1.53, "C6–H7": 1.1, "C6–H8": 1.1, "C6–H9": 1.1}, "bader_charge_e": -1.15, "bader_charges_e": {"C1": -1.22, "H2": 0.03, "C3": 0.06, "H4": -0.01, "H5": -0.01, "C6": 0.03, "H7": -0.01, "H8": -0.01, "H9": -0.0}, "work_function_eV": {"clean": 4.58, "with_it": 4.32}, "largest_move_of_a_slab_atom_Å": 0.53, "wavenumbers_cm-1": "54 81 140 221 239 298 495 562 766 837 898 1000 1037 1058 1190 1245 1294 1356 1405 1442 1445 2889 2913 2929 2933 2992 3006", "poses_and_their_eV_above_it_on_the_structures_mesh": [["C to 2 Si", 0.0], ["C to 2 Si", 0.06], ["C to 1 Mo and 1 Si", 0.13], ["C to 1 Mo and 1 Si", 0.16]], "structure_Å": "C1 0.00 0.00 1.18; H2 -0.42 -0.86 1.74; C3 0.23 1.18 2.11; H4 -0.74 1.59 2.45; H5 0.72 2.00 1.55; C6 1.10 0.81 3.31; H7 0.64 0.00 3.89; H8 2.09 0.46 2.98; H9 1.25 1.67 3.98; Si(s) -1.20 0.02 -0.37; Si(s) 1.41 -0.66 0.06"}, "run_times": ["a search for a fragment's poses with the learned potential PET-MAD (93 atoms): 548 s on 16 vCPUs (AMD EPYC).", "relaxations with a learned potential, and not DFT (93 atoms): 26 s on one shared H100.", "rev-vdW-DF2 relaxation of a slab, 6 runs (84 to 93 atoms): 23 to 194 s each on 16 vCPUs (AMD EPYC).", "rev-vdW-DF2 single point on a slab, with a search for lower electronic states, 3 runs (84 to 93 atoms): 16 to 379 s each on 16 vCPUs (AMD EPYC).", "r²SCAN+rVV10 single point on a slab, with a search for lower electronic states, 2 runs (84 to 93 atoms): 92 to 182 s each on 16 vCPUs (AMD EPYC).", "optB88-vdW single point on a slab, with a search for lower electronic states, 2 runs (84 to 93 atoms): 29 to 61 s each on 16 vCPUs (AMD EPYC).", "RPBE single point on a slab, with a search for lower electronic states, 2 runs (84 to 93 atoms): 41 to 45 s each on 16 vCPUs (AMD EPYC).", "rev-vdW-DF2 force constants of an adsorbate by finite differences in the DFT code, 2 runs (93 atoms): 396 to 607 s each on 16 vCPUs (AMD EPYC)."]}